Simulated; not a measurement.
{"formula": "BaCu2P2", "space_group": "I4/mmm", "property": "optical response and colour of a metal", "method": {"name": "r²SCAN", "program": "dft", "known_error": "In our tests on 21 metals, its reflectance near 633 nm missed the measured one by 4 percentage points in the median, but by 19 to 28 in copper, TiN and AuAl₂, and in an earlier test by 38 in VN."}, "notes": ["The spectrum is that of independent particles, without local fields or spin–orbit coupling. The free electrons' damping isn't calculated, but taken as 0.1 eV. The transitions between bands are smeared by 0.1 eV, and their lifetimes, which would smooth peaks and dips, are left out.", "A reflectance is a flat surface's at normal incidence, and the colour is that of its mirror reflection in daylight. They and ε are means over polarisations. The film is free-standing and has that mean ε, and the sunlight is AM1.5G. The sphere is far smaller than the wavelength, and a value for a range is a mean over photon energy.", "r²SCAN puts the filled d bands of Cu too high, so any transitions from them begin too low, in a true metal by some tenths of an eV.", "The lowest plasmon is taken as the first energy at which ε₁ rises through zero with an ε₂ under 2, or under 5 if that zero is sharp. The strongest peak of energy loss can lie far higher. Over 8 eV ε₁ often grazes zero, so the plasmon can be many eV wide, and another zero could have counted. Its energy hasn't been tested against measurement."], "caution": "The crystal's structure or ground state is in some doubt; see the notes after the results.", "structure": {"cell": {"a": 4.304, "c": 9.701}, "sites": [["Ba", "2a", 0, 0, 0], ["Cu", "4d", 0, 0.5, 0.25], ["P", "4e", 0, 0, 0.3744]], "relaxed_in": "r²SCAN", "starting_structure": "a calculated one from the Open Quantum Materials Database"}, "values": {"unscreened_plasma_energy_of_free_electrons_eV": 2.4, "least_unscreened_plasma_energy_over_polarisations_eV": 1.97, "polarisation_of_plasmon_and_onset": "across c", "lowest_plasmon_eV": 14.2, "interband_onset_eV": null, "reflectance_percent": {"450 nm": 43, "550 nm": 44, "633 nm": 46, "650 nm": 45}, "permittivity_at_633_nm": {"ε1": 11, "ε2": 14}, "interband_ε2": {"0.5 eV": 5.3, "0.75 eV": 5.2, "1 eV": 7.4, "1.25 eV": 11, "1.5 eV": 17, "2 eV": 15, "3 eV": 12, "5 eV": 8.9}, "colour_CIELAB": {"L*": 72, "a*": 1, "b*": 1, "C*": 2}, "sunlight_absorbed_by_an_opaque_piece_percent": 58, "daylight_through_a_10_nm_film_percent": 30, "width_of_hyperbolic_range_eV": 0.18, "absorption_of_a_small_sphere_in_water_um2_per_um3": {"400 to 700 nm": 12, "700 to 1350 nm": 3.1}, "mean_interband_ε2_from_800_to_2500_nm": 9.3}, "ground_state": {"method": "r²SCAN", "program": "dft", "energy_above_hull_meV_per_atom": 77, "magnetic_order": "none"}, "notes_on_the_results": {"notes": ["The free electrons' plasma energy is 2.40 eV (2.6 across c and 2.0 along c). The plasmon is given for light polarised across c, where the crystal conducts best. That polarisation's ε₁ first rises through zero at 0.74 eV, but with an ε₂ of 4.3 that is too damped to count as a plasmon. With such a loss a zero counts only if its width is under a fifth of its energy, and this one's width is 0.19 eV, which depends on the assumed damping. The lowest zero that is sharp, or has little loss, is the plasmon at 14.20 eV.", "Up to 8 eV, the mean ε₂ of the transitions between bands has a local peak of 18 at 1.4 eV. For light polarised across c, the ε₂ of the transitions between bands is already over 1 at 0.3 eV, the lowest energy that is looked at, so no onset is given. A clear window, in which it stays under 1 just above the plasmon, is looked for only where the plasmon lies under 5 eV.", "At 633 nm, by axis, ε is 16 + 12i across c and 0.45 + 19i along c. Depending on the polarisation, it reflects 42% across c and 53% along c, a contrast of 11 points.", "Between 0.5 and 5 eV, a small sphere of it in water absorbs with its most prominent peak at 0.69 eV, where its cross-section for each volume is 10 μm² per μm³ and ε is −2.7 + 4.8i for the polarisation that absorbs most. By 5 eV that cross-section has risen further, to 44. The sphere's plasmon needs ε₁ near −3.5 and a small ε₂.", "From 0.46 eV to 0.64 eV the crystal is hyperbolic: ε₁ is negative for one polarisation and positive for another, and in both larger in size than ε₂. The loss matters least at 0.50 eV, where ε is −19 + 11i across c and 12 + 6.8i along c. Its lower end is set by the positive ε₁, and just beyond it ε is 7.6 + 8.5i along c. Its upper end is set by the negative ε₁, and just beyond it ε is −5.2 + 5.4i across c.", "The remaining notes are on the crystal's structure and ground state.", "Started from a learned potential's guess instead, DFT relaxes the crystal into another form, with space group I4/mmm and 19.24 Å³ per atom, which is 55 meV per atom lower.", "Another structure of this formula, one built by analogy with a form of BaCu₂As₂, in space group I4/mmm too, with much the same sites but 7% larger in volume, lies 55 meV per atom below the crystal."]}, "run_times": {"this_property": ["r²SCAN single point with independent-particle optics (5 atoms, 600 k-points, 62 bands, k·p interpolation between the k-points): 39 s on 4 vCPUs (Intel Xeon)."]}}